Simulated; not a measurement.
{"formula": "C14H11N2O11Tb", "space_group": "P-1", "property": "effective masses", "method": {"name": "r²SCAN+rVV10 without spin–orbit coupling or phonons, as the bare bands' conductivity masses, averaged over each edge's carriers at 300 K", "program": "Our DFT code and BoltzTraP2 26.3.1"}, "notes": ["A carrier's mass is the harmonic mean over directions.", "The distance to the next band is the least at one k-point, among the states within 0.1 eV of the edge.", "A density-of-states mass gives the effective density of states at 300 K, and can lie under the conductivity mass where a band isn't parabolic.", "Real 4f levels, which are left out, can lie within the gap, and then take the place of a band edge.", "Values are capped at 50 mₑ. A heavier mass is only rough, and the interpolation's noise can make it far too light.", "Coordinates of k are in the reciprocal axes of the conventional cell.", "The remaining notes are on the crystal's structure and ground state.", "Tb is calculated as trivalent, with its 4f electrons held in the core, so their moment and levels are left out. Its PAW file is pslibrary's, regenerated with an added f projector that was set by agreement with VASP.", "Tb's filled 4f level can really lie above the anions' bands, and narrow the gap greatly.", "The gap in r²SCAN+rVV10 is usually too narrow, unless a real 4f level lies inside it."], "caution": "Some of these results are doubtful; see the notes after them.", "structure": {"cell": {"a": 9.142, "b": 9.069, "c": 9.148, "alpha": 88.06, "beta": 86.53, "gamma": 86.22}, "sites": [["N", "2i", 0.1234, 0.3664, 0.2717], ["N", "2i", 0.1681, 0.6239, 0.1499], ["H", "2i", 0.0231, 0.9398, 0.587], ["H", "2i", 0.1042, 0.0381, 0.8139], ["H", "2i", 0.1545, 0.9896, 0.0785], ["H", "2i", 0.2495, 0.8023, 0.6745], ["H", "2i", 0.3023, 0.1922, 0.9449], ["H", "2i", 0.3289, 0.4882, 0.4652], ["H", "2i", 0.395, 0.1205, 0.0624], ["H", "2i", 0.408, 0.1796, 0.6702], ["H", "2i", 0.3904, 0.8999, 0.4372], ["H", "2i", 0.3962, 0.6361, 0.4042], ["H", "2i", 0.5072, 0.8071, 0.5335], ["Tb", "2i", 0.369, 0.4167, 0.1494], ["C", "2i", 0.0015, 0.449, 0.2412], ["C", "2i", 0.0183, 0.8318, 0.6396], ["C", "2i", 0.026, 0.1325, 0.826], ["C", "2i", 0.0308, 0.6055, 0.2025], ["C", "2i", 0.0692, 0.271, 0.778], ["C", "2i", 0.115, 0.8836, 0.1146], ["C", "2i", 0.115, 0.2304, 0.3304], ["C", "2i", 0.1358, 0.6135, 0.7491], ["C", "2i", 0.1437, 0.7545, 0.6854], ["C", "2i", 0.2094, 0.7577, 0.1067], ["C", "2i", 0.2138, 0.2774, 0.6949], ["C", "2i", 0.259, 0.1504, 0.3658], ["C", "2i", 0.2717, 0.5462, 0.8163], ["C", "2i", 0.3637, 0.7646, 0.0403], ["O", "2i", 0.2325, 0.3627, 0.5905], ["O", "2i", 0.2544, 0.4535, 0.9204], ["O", "2i", 0.2541, 0.0296, 0.434], ["O", "2i", 0.3057, 0.1848, 0.0509], ["O", "2i", 0.3139, 0.1781, 0.7397], ["O", "2i", 0.3577, 0.5434, 0.3765], ["O", "2i", 0.3749, 0.2153, 0.3256], ["O", "2i", 0.3916, 0.5944, 0.7685], ["O", "2i", 0.3986, 0.8792, -0.0249], ["O", "2i", 0.4469, 0.6449, 0.0531], ["O", "2i", 0.4625, 0.8125, 0.4375]], "relaxed_in": "r²SCAN+rVV10", "starting_structure": "a measured one from the Crystallography Open Database"}, "values": {"electron_mass_mₑ": 5.7, "electron_masses_by_direction_mₑ": {"at 21° from the normal to the ab plane": 3.2, "at 26° from b": 7.4, "at 15° from the normal to the bc plane": 13}, "electron_density_of_states_mass_mₑ": 5.7, "effective_density_of_conduction_states_at_300_K_per_cm3": 3.4e+20, "conduction_bottom_at": "zone-boundary point k = (0, 0, 0.5)", "distance_to_the_next_conduction_band_eV": 0.13, "hole_mass_mₑ": 45, "hole_masses_by_direction_mₑ": {"at 9° from the normal to the ac plane": 25, "at 13° from the normal to the bc plane": 46, "at 16° from c": "over 50"}, "hole_density_of_states_mass_mₑ": 16, "effective_density_of_valence_states_at_300_K_per_cm3": 1.5e+21, "valence_top_at": "zone-boundary point k = (0.5, 0.5, 0.5)", "distance_to_the_next_valence_band_eV": 0.02}, "ground_state": {"method": "r²SCAN+rVV10", "program": "our DFT code", "energy_above_hull_meV_per_atom": 160, "magnetic_order_without_4f_moments": "none"}, "notes_on_the_results": {"notes": ["Holes, whose edge lies at the zone-boundary point k = (0.5, 0.5, 0.5): 25.3 mₑ at 9° from the normal to the ac plane, 46.0 at 13° from the normal to the bc plane and 180 at 16° from c, with a harmonic mean of 44.9. Their density-of-states mass, with all bands and valleys, is 15.5 mₑ. At the edge's own wavevector, the next band lies 0.08 eV lower. Among the states within 0.1 eV of the edge, that vertical distance falls to about 0.02 eV.", "HSE06 puts the valence top at zone-boundary point k = (0, 0.5, 0.5), so the holes' masses may differ from these.", "The remaining notes are on the crystal's structure and ground state.", "Its volume ends 6% smaller than in the measured structure from which it began. The calculation leaves out thermal and zero-point expansion."], "on_the_method": {"known_error": "We have no test on bands as narrow as its electrons' and holes', whose masses depend strongly on the functional, and whose real carriers often hop as small polarons."}}, "run_times": {"this_property": ["Our DFT code, r²SCAN+rVV10 single point with band energies, 6 runs (78 atoms, 16 k-points): from 12 s (bands at 1 k-point) to 1.9 min (bands at 320 k-points) on 16 vCPUs, summing to 6.1 min.", "BoltzTraP2, band interpolation and Boltzmann transport (78 atoms, 12 bands, 385 irreducible k-points): 5 s on 4 vCPUs (AMD EPYC).", "Together these used 98 vCPU-minutes."]}}